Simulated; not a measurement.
{"formula": "TmP5", "space_group": "P2_1/m", "property": "Seebeck coefficient against doping and temperature", "of": {"carriers": "electrons"}, "method": {"name": "Boltzmann equation at a constant relaxation time, on r²SCAN's bands with spin–orbit coupling", "program": "VASP 6.6.1 and BoltzTraP2 26.3.1", "known_error": "In our tests on 18 doped crystals with gaps under 1 eV in r²SCAN, it missed 76 measured coefficients by 24 μV/K in the median, and nine in ten by under 100."}, "notes": ["The bands are VASP's, with its own PAW files, since our DFT code can't give spin–orbit coupling with the PAW files that we made to hold 4f in the core. So their gap without the coupling can differ from the ground state's.", "BoltzTraP2 interpolated the bands from 318 k-points that symmetry leaves distinct, and misses further points near the edges by about 1 meV.", "The undoped values hang on the gap, and the coefficient above all on the assumption that electrons and holes have the same relaxation time. At 300 K they hold only for a perfect crystal, since a real one's defects can outnumber so few carriers.", "Each mass is that of one parabolic band with as many electrons and the same conductivity or Seebeck coefficient. Those are of the electrons alone, and count the undoped crystal's own among them.", "The values without an axis are for grains of all orientations side by side. In so low a symmetry the axes are the conductivity's principal ones, which are found anew at each doping and temperature.", "While one sign of carrier conducts, the coefficient depends on how the relaxation time changes with energy, and not on its length. The second set of values has scattering in proportion to the density of states, which in doped crystals missed measurements by more, nearly always falling short, and sometimes had the wrong sign.", "Doping only moves the Fermi level in the static crystal's bands, which is crude at 10²¹ per cm³. Phonon drag and polarons are left out, and whether the crystal can be so doped or so heated isn't calculated.", "The remaining notes are on the crystal's structure and ground state.", "Tm is calculated as trivalent, with its 4f electrons held in the core, so their moment and levels are left out. Its PAW file is pslibrary's, regenerated with an added f projector that was set by agreement with VASP.", "Tm's empty 4f level may really lie below the conduction band, and narrow the gap."], "caution": "Some of these results are doubtful; see the notes after them.", "values": {"net_doping_per_cm3": [1e+18, 1e+19, 1e+20, 1e+21], "seebeck_coefficient_microvolt_per_K": {"300 K": [-436, -242, -77, null], "600 K": [-198, -302, -140, -42], "900 K": [-129, -203, -185, -64]}, "seebeck_coefficient_with_scattering_by_density_of_states_microvolt_per_K": {"300 K": [-405, -214, -55, null], "600 K": [-244, -272, -102, 5], "900 K": [-195, -220, -135, -5]}, "seebeck_coefficient_by_axis_microvolt_per_K": {"best conducting": {"300 K": [-438, -243, -79, null], "600 K": [-214, -306, -142, -48], "900 K": [-136, -212, -187, -71]}, "second": {"300 K": [-433, -238, -71, null], "600 K": [-290, -299, -129, -52], "900 K": [-219, -246, -168, -78]}, "third": {"300 K": [-441, -249, -84, null], "600 K": [-49, -297, -155, -16], "900 K": [-17, -131, -203, -30]}}, "conductivity_over_relaxation_time_1e18_per_ohm_m_s": {"300 K": [0.059, 0.59, 5.7, null], "600 K": [0.19, 0.6, 5.6, 46], "900 K": [0.91, 1.1, 5.6, 44]}, "conductivity_over_relaxation_time_by_axis_1e18_per_ohm_m_s": {"best conducting": {"300 K": [0.082, 0.82, 8.1, null], "600 K": [0.26, 0.85, 8.0, 69], "900 K": [1.3, 1.6, 8.0, 67]}, "second": {"300 K": [0.064, 0.63, 5.8, null], "600 K": [0.17, 0.62, 5.5, 38], "900 K": [0.76, 1.0, 5.2, 38]}, "third": {"300 K": [0.03, 0.3, 3.3, null], "600 K": [0.13, 0.34, 3.4, 31], "900 K": [0.7, 0.79, 3.6, 29]}}, "undoped_seebeck_coefficient_microvolt_per_K": {"300 K": -138, "600 K": -116, "900 K": -117}, "undoped_seebeck_coefficient_with_scattering_by_density_of_states_microvolt_per_K": {"300 K": -168, "600 K": -189, "900 K": -190}, "undoped_seebeck_coefficient_by_axis_microvolt_per_K": {"best conducting": {"300 K": -166, "600 K": -130, "900 K": -125}, "second": {"300 K": -347, "600 K": -247, "900 K": -213}, "third": {"300 K": 155, "600 K": 54, "900 K": -2}}, "undoped_conductivity_over_relaxation_time_1e18_per_ohm_m_s": {"300 K": 0.0027, "600 K": 0.17, "900 K": 0.9}, "undoped_conductivity_over_relaxation_time_by_axis_1e18_per_ohm_m_s": {"best conducting": {"300 K": 0.0036, "600 K": 0.23, "900 K": 1.2}, "second": {"300 K": 0.0025, "600 K": 0.15, "900 K": 0.74}, "third": {"300 K": 0.0021, "600 K": 0.13, "900 K": 0.7}}, "undoped_carriers_of_each_sign_per_cm3": {"300 K": 2.8e+16, "600 K": 1.9e+18, "900 K": 1.1e+19}, "fermi_level_above_the_conduction_band_bottom_eV": {"300 K": [-0.07, -0.01, 0.11, null], "600 K": [-0.14, -0.06, 0.1, 0.5], "900 K": [-0.14, -0.1, 0.07, 0.48]}, "conductivity_mass_in_electron_masses": {"300 K": [0.48, 0.48, 0.49, null], "600 K": [0.49, 0.49, 0.5, 0.61], "900 K": [0.5, 0.5, 0.51, 0.63]}, "seebeck_mass_in_electron_masses": {"300 K": [0.65, 0.64, 0.58, null], "600 K": [0.61, 0.6, 0.6, 0.7], "900 K": [0.61, 0.61, 0.62, 0.73]}, "highest_power_factor_over_relaxation_time_1e10_W_per_m_K2_s": {"300 K": 4.2, "600 K": 11, "900 K": 22}, "doping_at_that_power_factor_per_cm3": {"300 K": 3e+19, "600 K": 4e+20, "900 K": 3e+20}, "seebeck_coefficient_at_that_power_factor_microvolt_per_K": {"300 K": -151, "600 K": -75, "900 K": -111}, "with_a_coefficient_of_at_least_100_microvolt_per_K": {"highest_power_factor_over_relaxation_time_1e10_W_per_m_K2_s": {"600 K": 11}, "doping_at_that_power_factor_per_cm3": {"600 K": 2e+20}, "seebeck_coefficient_at_that_power_factor_microvolt_per_K": {"600 K": -100}}, "gap_of_these_bands_eV": 0.33}, "structure": {"cell": {"a": 4.926, "b": 9.335, "c": 5.314, "beta": 102.45}, "sites": [["Tm", "2e", 0.0014, 0.25, 0.3474], ["P", "2e", 0.275, 0.25, 0.8916], ["P", "4f", 0.285, 0.5286, 0.4041], ["P", "4f", 0.3841, 0.5929, 0.0437]], "relaxed_in": "r²SCAN", "starting_structure": "a calculated one from the Materials Project"}, "ground_state": {"method": "r²SCAN", "program": "our DFT code", "energy_above_hull_meV_per_atom": 0, "magnetic_order_without_4f_moments": "none"}, "notes_on_the_results": {"notes": ["The undoped crystal's own electrons and holes change the coefficient by 10 μV/K or more up to 10¹⁹ per cm³ at 600 K and up to 10¹⁹ at 900 K, and the second set's often at heavier doping and lower temperature too. Those values hang on the gap, and on giving electrons and holes the same relaxation time. r²SCAN usually makes a gap too narrow. In our DFT code and without spin–orbit coupling, HSE06 gives these bands a gap of 0.69 eV.", "The bands have a gap of 0.33 eV, against a gap of 0.33 eV without spin–orbit coupling. The 4f electrons of Tm are held in the core. That leaves out their moments, which would scatter the carriers, and their levels, which may lie in the gap and trap them.", "Within 0.3 eV of their bottom, the conduction bands have minima at the zone-boundary point k = (0, 0, 0.5) (one valley) and at Γ (one valley, 0.27 eV higher). Here k is in the reciprocal axes of the conventional cell. Valleys with a barrier of under 15 meV between them count as one.", "A null Seebeck coefficient at one doping is where the Fermi level would lie over 0.5 eV beyond the gap, which wasn't calculated.", "The highest power factor is sought among the dopings of 10¹⁷ to 10²¹ per cm³ that give the coefficient the carriers' own sign, and leave the Fermi level within 0.5 eV of the gap. At 600 K its coefficient is under 100 μV/K in size, so the carriers' own conduction of heat would leave a poor thermoelectric.", "The remaining notes are on the crystal's structure and ground state.", "In r²SCAN, a gap as narrow as this crystal's is often half the real one, or less."]}, "run_times": {"this_property": ["VASP, r²SCAN single point, 2 runs (12 atoms): 71 s (24 k-points, light settings) and 2.0 min (84 k-points) on 4 vCPUs (Intel Xeon).", "VASP, r²SCAN single point with band energies (12 atoms, 84 k-points, bands at 233 k-points): 4.7 min on 16 vCPUs (AMD EPYC).", "VASP, r²SCAN+SOC single point with band energies, 3 runs (12 atoms, 90 k-points): from 12 min (bands at 58 k-points) to 4.1 h (bands at 130 k-points) on 16 vCPUs, summing to 5.0 h.", "BoltzTraP2, band interpolation and Boltzmann transport (12 atoms, 7 bands, 318 irreducible k-points): 3 s on 4 vCPUs (AMD EPYC).", "BoltzTraP2, band interpolation and search for valleys (12 atoms, 7 bands, 318 irreducible k-points): 2 s on 4 vCPUs (AMD EPYC).", "Together these used 81 vCPU-hours."]}}